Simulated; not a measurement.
{"formula": "Ba3Ge2Si2", "space_group": "C2/m", "property": "optical response and colour of a metal", "method": {"name": "r²SCAN", "program": "dft", "known_error": "In our tests on 21 metals, its reflectance near 633 nm missed the measured one by 4 percentage points in the median, but by 19 to 28 in copper, TiN and AuAl₂, and in an earlier test by 38 in VN."}, "notes": ["The spectrum is that of independent particles, without local fields or spin–orbit coupling. The free electrons' damping isn't calculated, but taken as 0.1 eV. The transitions between bands are smeared by 0.1 eV, and their lifetimes, which would smooth peaks and dips, are left out.", "A reflectance is a flat surface's at normal incidence, and the colour is that of its mirror reflection in daylight. They and ε are means over polarisations. The film is free-standing and has that mean ε, and the sunlight is AM1.5G. The sphere is far smaller than the wavelength, and a value for a range is a mean over photon energy. The dip is the lowest clear local minimum from 390 to 750 nm, and its place is only rough.", "The lowest plasmon is taken as the first energy at which ε₁ rises through zero with an ε₂ under 2, or under 5 if that zero is sharp. The strongest peak of energy loss can lie far higher. Over 8 eV ε₁ often grazes zero, so the plasmon can be many eV wide, and another zero could have counted. Its energy hasn't been tested against measurement."], "caution": "The crystal's structure or ground state is in some doubt; see the notes after the results.", "values": {"unscreened_plasma_energy_of_free_electrons_eV": 2.26, "least_unscreened_plasma_energy_over_polarisations_eV": 1.34, "polarisation_of_plasmon_and_onset": "in the direction in which the crystal conducts best", "lowest_plasmon_eV": 10.94, "interband_onset_eV": null, "reflectance_percent": {"450 nm": 33, "550 nm": 36, "633 nm": 38, "650 nm": 39}, "permittivity_at_633_nm": {"ε1": 4.1, "ε2": 10}, "dip_in_reflectance": {"wavelength_nm": 460, "reflectance_percent": 32}, "interband_ε2": {"0.5 eV": 40, "0.75 eV": 24, "1 eV": 17, "1.25 eV": 13, "1.5 eV": 9.6, "2 eV": 10, "3 eV": 9.8, "5 eV": 7.1}, "colour_CIELAB": {"L*": 67, "a*": 1, "b*": 4, "C*": 4}, "sunlight_absorbed_by_an_opaque_piece_percent": 56, "daylight_through_a_10_nm_film_percent": 42, "width_of_hyperbolic_range_eV": 0.0, "absorption_of_a_small_sphere_in_water_um2_per_um3": {"400 to 700 nm": 17, "700 to 1350 nm": 9.2}, "mean_interband_ε2_from_800_to_2500_nm": 19}, "structure": {"cell": {"a": 12.149, "b": 4.467, "c": 9.234, "beta": 120.93}, "sites": [["Ba", "2a", 0, 0, 0], ["Ba", "4i", 0.169, 0, 0.631], ["Ge", "4i", 0.4849, 0, 0.7035], ["Si", "4i", 0.3058, 0, 0.0562]], "relaxed_in": "r²SCAN", "starting_structure": "a calculated one from the Alexandria database"}, "ground_state": {"method": "r²SCAN", "program": "dft", "energy_above_hull_meV_per_atom": 58, "magnetic_order": "none"}, "notes_on_the_results": {"notes": ["The free electrons' plasma energy is 2.26 eV (2.8 at 10° from c, 2.4 along b and 1.3 at 21° from a). The plasmon is given for light polarised in the direction in which the crystal conducts best. That polarisation's ε₁ first rises through zero at 0.99 eV, but with an ε₂ of 15 that is too damped to count as a plasmon. The lowest zero that is sharp, or has little loss, is the plasmon at 10.94 eV.", "Up to 8 eV, the mean ε₂ of the transitions between bands has a local peak of 11 at 3.3 eV. For light polarised in the direction in which the crystal conducts best, the ε₂ of the transitions between bands is already over 1 at 0.3 eV, the lowest energy that is looked at, so no onset is given. A clear window, in which it stays under 1 just above the plasmon, is looked for only where the plasmon lies under 5 eV.", "At 633 nm, by axis, ε is −0.74 + 7.8i along b, 4.3 + 7.0i along c and 8.6 + 16i perpendicular to the bc plane. Depending on the polarisation, the reflectance runs from 29 to 44%, a contrast of 15 points.", "The absorption of a small sphere of it in water has no strong, clear peak between 0.5 and 5 eV, but rises to 67 μm² per μm³ by 5 eV. The sphere's plasmon needs ε₁ near −3.5 and a small ε₂.", "From 3.67 eV to 5.60 eV, ε₁ is negative for one polarisation and positive for another, and that is the widest of several such stretches. But to count as hyperbolic it has to be larger in size than ε₂ in both, and no such range is 0.05 eV wide. Within that stretch it comes nearest at 4.67 eV, where ε is −3.7 + 8.8i at 52° from a and 3.0 + 7.2i at 21° from c.", "The remaining notes are on the crystal's structure and ground state.", "Another structure of this formula, one from OQMD in space group Immm, lies 32 meV per atom below the crystal."]}, "run_times": {"this_property": ["r²SCAN single point with independent-particle optics (7 atoms, 288 k-points, 108 bands, k·p interpolation between the k-points): 3.1 min on 4 vCPUs (Intel Xeon)."]}}